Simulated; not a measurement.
{"formula": "Sc4Bi2AsSe", "space_group": "P2/m", "property": "orbital make-up of the electronic states", "method": {"name": "r²SCAN, with Löwdin's projections of the states", "program": "our DFT code", "known_error": "In our tests on 61 crystals, our DFT code and VASP agreed within 0.05 eV on a centre and 1 point on a share nine times in ten, but another choice of orbitals often changes a share by 10 to 60% of itself, and typically moves a centre by 0.1 eV, or by 0.3 for an early metal's d and 0.7 for a metal's p."}, "notes": ["Our DFT code projects the states on free atoms' orbitals, made orthogonal by Löwdin's method, and our own script averages over energy, so counts and shares are approximate.", "A shell's centre is the mean energy of the middle 80% of its filled states, over all its element's atoms, and its marks are the means around their 10% and 90% points. Its count includes its share of the bonds, so a formally empty shell has one too.", "Energies are from the Fermi level, and states are counted down to −17 eV. A shell may have gaps between its marks, so its centre is a mean and needn't be a level. Weight in a distant band can pull a mark far out, and the centre too.", "Densities of states are of both spins, and are converged to about 5%, except beside narrow peaks and in dips. Those at the Fermi level are averaged over about 0.1 eV, so beside a steep edge they take in its tail.", "The rest of the states lies in shells that aren't named, such as most elements' outer s, or in no orbital, as between the atoms. Most metals' empty p shells aren't projected on, so their neighbours' counts and shares take in part of that weight.", "The d shell of Sc is wide enough to take in part of the neighbours' states, so its weight in the filled states and at the Fermi level can be too high.", "These states are calculated without spin–orbit coupling, which would split Bi 6p and Se 4p."], "values": {"filled_shells": {"Sc 3d": {"electrons_per_atom": 1.8, "centre_eV": -2.69, "lower_mark_eV": null, "upper_mark_eV": -0.5}, "Bi 6s": {"electrons_per_atom": 1.7, "centre_eV": -11.25, "lower_mark_eV": -11.9, "upper_mark_eV": -10.2}, "Bi 6p": {"electrons_per_atom": 3.9, "centre_eV": -2.7, "lower_mark_eV": -4.6, "upper_mark_eV": -1.3}, "As 4s": {"electrons_per_atom": 1.6, "centre_eV": -11.45, "lower_mark_eV": -11.9, "upper_mark_eV": -10.6}, "As 4p": {"electrons_per_atom": 4.1, "centre_eV": -3.38, "lower_mark_eV": -4.9, "upper_mark_eV": -2.1}, "Se 4p": {"electrons_per_atom": 4.8, "centre_eV": -4.97, "lower_mark_eV": -5.8, "upper_mark_eV": -3.3}}, "states_at_the_fermi_level_per_eV_per_atom": 0.35, "mean_states_per_eV_per_atom_in_ranges_from_the_fermi_level": {"−1.5 to 0 eV": 0.28, "−0.3 to 0 eV": 0.28, "0 to 0.3 eV": 0.49, "0 to 1.5 eV": 0.92}, "shares_at_the_fermi_level_percent": {"Sc 3d": 82, "Bi 6p": 8, "As 4p": 2, "Se 4p": 1, "the rest": 6}, "states_at_the_fermi_level_per_eV_per_atom_of_its_element": {"Sc 3d": 0.58, "Bi 6s": 0.002, "Bi 6p": 0.11, "As 4s": 0.004, "As 4p": 0.054, "Se 4p": 0.042}}, "structure": {"cell": {"a": 6.978, "b": 4.032, "c": 7.099, "beta": 109.06}, "sites": [["Sc", "2m", 0.2361, 0, 0.7242], ["Sc", "2n", 0.2515, 0.5, 0.2724], ["Bi", "1a", 0, 0, 0], ["Bi", "1e", 0.5, 0.5, 0], ["As", "1f", 0, 0.5, 0.5], ["Se", "1g", 0.5, 0, 0.5]], "relaxed_in": "r²SCAN", "starting_structure": "a calculated one from the Alexandria database"}, "ground_state": {"method": "r²SCAN", "program": "our DFT code", "energy_above_hull_meV_per_atom": 52, "magnetic_order": "none"}, "notes_on_the_results": {"notes": ["Part of Sc 3d lies far down, among the s bands, which pull its lower mark down to −7.4 eV, so that isn't given as a value.", "Within 1.5 eV of the Fermi level the density of states, per eV and atom and averaged over about 0.1 eV, is highest (2.26) at the upper end of that range. Within 1.5 eV of the Fermi level it is lowest (0.16) at −0.50 eV."]}, "run_times": {"this_property": ["Our DFT code, r²SCAN single point with density of states (8 atoms, 324 k-points, 1,600-point k-mesh for the density of states): 39 s on 16 vCPUs (AMD EPYC)."]}}